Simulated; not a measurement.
{"property": "adsorption energy", "adsorbate": "XeF2", "adsorbate_name": "xenon difluoride", "adsorbate_formula": "F2Xe", "surface": "bare W(110)", "series": ["Adsorption of fluorinating gases on bare W(110), changing the gas", "Adsorption of XeF2 on the close-packed faces of bare metals, changing the metal", "Adsorption of XeF2 on the metals, nitrides and oxides that meet in selective deposition, changing the surface"], "definition": "The energy of the slab with one adsorbate, less those of the relaxed clean slab and the free adsorbate, so that a negative one means binding. It has no zero-point, thermal or spin–orbit term.", "method": "Plane-wave PAW DFT, with a dipole correction and Gaussian smearing of 0.2 eV, extrapolated to none. r²SCAN+rVV10 relaxed the slabs at a cutoff of 570 eV with a Γ-centred 3×3 mesh. rev-vdW-DF2 and vdW-DF2 each relaxed the lowest structure and its references again, with no search of its own (so a looser form may be lower in it) and with the slab scaled to its own lattice, at 510 eV (570 for vdW-DF2). The free adsorbate is in a box, at Γ with 0.01 eV of smearing. The DFT code's cutoffs are the middle of a smooth edge, and its single points have its search for lower electronic states. The slab's runs have no spin.", "slab": "The slab was cut from the bulk crystal, with 4 atomic layers. The lowest 2 are held at the bulk's places. Its cell has 64 W, and one adsorbate on one side, which is 0.88 per nm².", "search": "The learned potential PET-MAD with D3 and another learned potential proposed poses from 208 starts and 24 further moves. DFT took a few steps in 7 trials, and went on to relax 4. The search was for the whole molecule, and didn't look for its reactions, whose products may lie much lower. Starts were put in contact, so a barrier may lie between the gas and a structure here.", "known_errors": "Against 21 measured energies of atoms, CH₃, CO and NO on late transition metals, most at a higher coverage than ours, r²SCAN+rVV10 failed our check. It missed them by 0.55 eV on average (23% of their mean), always binding too strongly, and changes between like cases by 0.14 eV (38%). The other methods' errors in the energies were 20% in rev-vdW-DF2, 8% in vdW-DF2 and 8% in RPBE. For CO and NO alone r²SCAN+rVV10's error was 51%, and it put CO on another site on 4 of 5 metals where it is measured on top. None of those adsorbates had F or Xe. Against the RPA on its own structures, on Cu, Ru, Mo and TiN, r²SCAN+rVV10 bound molecules more strongly by 0.42 eV on average (44%, in 38 cases), and atoms and radicals by 0.45 eV (12%, in 17). rev-vdW-DF2 did so by 21% and 13%. In 70 random cases, two searches that were at least as thorough as this one differed by over 0.05 eV in five (by up to 1.2 eV, or about 50%), and in a sixth only one of them found a minimum with the molecule whole. So a lower structure is missed in a few per cent or more. In 25 cases, 1.3 to 2 times the area moved the energy by 0.02 eV on average (1%), and 0.19 at most. On ten metallic faces two more held layers moved CO's and O's energies by 0.06 eV on average (2%), and by 0.13 at most.", "outcome": "No start stayed whole when DFT relaxed it, even one that began with no bond to the surface, so there is no value for the whole adsorbate. The rest is for the lowest product of those starts or of the same at other sites, which needn't be the lowest that there is.", "energy_of_that_product_eV": {"r²SCAN+rVV10": -7.2, "rev-vdW-DF2": -6.49, "vdW-DF2": -6.58}, "in_r²SCAN+rVV10": {"geometry": {"about": "A bond here is a distance within 0.4 Å of the sum of two covalent radii, or 0.3 Å with H.", "binding": "It is split into Xe (bonded to the surface's W) and 2 × F (bonded to the surface's W). Within the adsorbate 2 Xe–F bonds opened.", "bonds_to_the_surface": {"adsorbate F (which had bonds to 1 Xe) to surface W": {"ang": [2.11, 2.12, 2.12, 2.13], "bond_index_ICOBI": [0.31, 0.3, 0.3, 0.3]}, "adsorbate Xe (which had bonds to 2 F) to surface W": {"ang": [3.39], "bond_index_ICOBI": [null]}}, "height_of_its_lowest_F_over_the_outermost_W_ang": 1.62, "largest_move_in_the_slab_but_for_H_ang": {"W": 0.1}}, "rVV10's_term_within_the_whole_eV": -0.34, "bader_charges_e": {"net_on_the_adsorbate's_atoms": -1.43, "at_its_closest_bonds_before_and_after": {"adsorbate F (which had bonds to 1 Xe)": [-0.6, -0.72], "adsorbate Xe (which had bonds to 2 F)": [1.21, 0.03], "surface W": [-0.06, 0.23]}}, "dipole_of_the_free_adsorbate_debye": 0.0, "work_function_clean_and_covered_eV": [4.99, 4.7], "d_band_centre_of_the_clean_site_from_the_fermi_level_eV": {"W": 0.0}, "other_relaxed_structures": [{"binding": "It is split into Xe (with no bond to the surface) and 2 × F (bonded to the surface's W). Within the adsorbate 2 Xe–F bonds opened.", "energy_from_the_same_zero_eV": -7.16}], "structure": {"about": "In Å, from the slab's nearest atom, with z along the outward normal.", "cell_ang": [[10.951, 0.0, 0.0], [-3.65, 10.325, 0.0], [0.0, 0.0, 28.0]], "adsorbate": ["Xe -6.21 2.63 3.34", "F -8.73 1.37 1.59", "F -0.36 1.33 1.60"], "nearest_atoms_of_the_slab": ["W 0.00 0.00 0.00", "W -9.03 2.72 -0.01", "W -0.90 2.65 0.02", "W -8.12 0.07 0.01", "W -2.74 0.04 -0.08", "W -6.27 2.68 -0.05", "W -3.57 2.63 -0.06", "W -5.44 0.08 -0.06", "W -9.98 1.36 -2.16", "W -1.76 1.36 -2.20"]}}, "as_the_other_functionals_relaxed_it": {"rev-vdW-DF2": {"lattice_longer_by_percent": 0.3, "binding": "It is split into Xe (with no bond to the surface) and 2 × F (bonded to the surface's W). Within the adsorbate 2 Xe–F bonds opened.", "bond_from_its_F_to_W_ang": 2.14}, "vdW-DF2": {"lattice_longer_by_percent": 2.7, "binding": "It is split into Xe (with no bond to the surface) and 2 × F (bonded to the surface's W). Within the adsorbate 2 Xe–F bonds opened.", "bond_from_its_F_to_W_ang": 2.18}}, "orbital_levels_from_the_vacuum_eV": {"about": "An empty level within 1.2 eV of the vacuum is left out.", "r²SCAN+rVV10": {"free_adsorbate": {"highest_filled": -8.55, "lowest_empty": -3.85}}}, "runs_below": "They are those on the slab with its adsorbate, and any that ran out of memory. The references' had like inputs, and are left out with their warnings. The first steps were stopped after six on purpose, which the DFT code can call a failure.", "run_times": ["relaxations with a learned potential, and not DFT (67 atoms): 22 s on one shared H100.", "search for poses with the learned potential PET-MAD-S 1.6.0 and D3 (67 atoms): 531 s on 16 vCPUs (AMD EPYC).", "r²SCAN+rVV10 first steps from several poses in the DFT code, 2 runs (67 atoms): 1,163 to 1,201 s each on 8 vCPUs (AMD EPYC).", "r²SCAN+rVV10 relaxation, 4 runs (67 atoms): 228 to 1,286 s each on 8 vCPUs (AMD EPYC).", "run in the DFT code that needed more memory, 2 runs: 329 to 380 s each on 8 vCPUs (AMD EPYC).", "r²SCAN+rVV10 single point (67 atoms): 499 s on 16 vCPUs (AMD EPYC).", "r²SCAN+rVV10 single point (67 atoms): 699 s on 8 vCPUs (AMD EPYC).", "rev-vdW-DF2 relaxation (67 atoms): 239 s on 8 vCPUs (AMD EPYC).", "rev-vdW-DF2 single point (67 atoms): 87 s on 8 vCPUs (AMD EPYC).", "vdW-DF2 relaxation (67 atoms): 223 s on 8 vCPUs (AMD EPYC).", "vdW-DF2 single point (67 atoms): 50 s on 16 vCPUs (AMD EPYC)."]}